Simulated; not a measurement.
{"formula": "Rh5SnB2", "space_group": "Immm", "property": "plasma frequency and Fermi velocity", "method": {"name": "r²SCAN", "program": "The DFT code and BoltzTraP2 26.3.1", "known_error": "In our tests on 28 metals, its plasma frequencies missed the measured ones by 13% in the median and were mostly too high, most of all in the magnets Fe and FeSn, at 1.7 and 2.6 times the measured."}, "notes": ["BoltzTraP2 interpolated the bands from 903 irreducible k-points. The sums over the Fermi surface are at 300 K, without spin–orbit coupling. The plasma frequency is Drude's, unscreened. All electrons are taken to have one mean free path λ, which isn't calculated. Correlations that make electrons heavier are left out."], "values": {"plasma_frequency_eV": 3.79, "rms_fermi_velocity_1e5_m_per_s": 3.67, "resistivity_times_mean_free_path_1e-16_ohm_m2": 13.3, "lowest_plasma_frequency_eV": 3.61, "highest_plasma_frequency_eV": 3.98, "resistivity_times_mean_free_path_along_best_axis_1e-16_ohm_m2": 12.6, "resistivity_times_mean_free_path_along_worst_axis_1e-16_ohm_m2": 14.4}, "structure": {"cell": {"a": 3.205, "b": 5.527, "c": 11.726}, "sites": [["Rh", "2a", 0, 0, 0], ["Rh", "8l", 0, 0.2582, 0.3434], ["Sn", "2d", 0.5, 0, 0.5], ["B", "4i", 0, 0, 0.1992]], "relaxed_in": "r²SCAN", "starting_structure": "a calculated one from the Alexandria database"}, "ground_state": {"method": "r²SCAN", "program": "dft", "energy_above_hull_meV_per_atom": 53, "magnetic_order": "none"}, "notes_on_the_results": {"notes": ["The plasma frequency is 3.98 eV along a, 3.76 along b and 3.61 along c, with a root mean square of 3.79. On their own k-mesh, these sums have 0.53 states per eV and atom at the Fermi level.", "The resistivity times λ is 12.6 × 10⁻¹⁶ Ω m² along a, 13.0 along b and 14.4 along c, with a harmonic mean of 13.3."]}, "run_times": {"this_property": ["r²SCAN single point with band energies (8 atoms, 432 k-points, bands at 142 k-points): 15 s on 4 vCPUs (AMD EPYC).", "r²SCAN single point with band energies, 4 runs (8 atoms, 432 k-points): from 9 s (bands at 320 k-points) to 13 s (bands at 903 k-points) on 16 vCPUs (AMD EPYC), summing to 43 s.", "BoltzTraP2, band interpolation and Boltzmann transport, 3 runs (8 atoms, 6 bands): from 4 s (142 irreducible k-points) to 9 s (903 irreducible k-points) on 4 vCPUs (AMD EPYC), summing to 18 s.", "Together these used 14 vCPU-minutes."]}}